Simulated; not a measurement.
{"formula": "Ca6Cu2Ga", "space_group": "Immm", "property": "Bader charges", "method": {"name": "r²SCAN, with Bader's analysis of the density", "program": "our DFT code", "known_error": "In our tests on over 100 crystals, our DFT code's and VASP's mean charges of an element differed by 0.01 e in the median, and by about 0.3 e at most, in perchlorates, where our DFT code's match a calculation with all the electrons."}, "notes": ["Sites are numbered by element in the order of the structure's list, and are given only where an element's atoms differ by 0.05 e or more.", "A Bader charge is not an oxidation state: in a salt it's usually smaller, and in an alloy it also counts how the atoms share the space.", "Our own script averages the atoms' charges, and gives any maximum of the density on a bond between two like atoms of a non-metal or metalloid to those atoms.", "Electrons between the atoms, as in an electride, count as an atom's unless the density has a maximum there."], "values": {"mean_charges_e": {"Ca": 1.17, "Cu": -1.74, "Ga": -2.59}, "charges_of_unlike_sites_e": {"Ca1": 1.15, "Ca2": 1.16, "Ca3": 1.2, "Cu1": -1.68, "Cu2": -1.8, "Ga1": -2.82, "Ga2": -2.37}, "mean_basin_volumes_Å3": {"Ca": 18.7, "Cu": 37.2, "Ga": 57.0}, "electrons_outside_the_atoms_per_formula_unit": 0.94}, "structure": {"cell": {"a": 9.678, "b": 10.072, "c": 10.639}, "sites": [["Ca", "8l", 0, 0.3086, 0.2392], ["Ca", "8m", 0.2016, 0, 0.1722], ["Ca", "8n", 0.2796, 0.3189, 0], ["Cu", "4g", 0, 0.13, 0], ["Cu", "4i", 0, 0, 0.3861], ["Ga", "2b", 0, 0.5, 0.5], ["Ga", "2d", 0.5, 0, 0.5]], "relaxed_in": "r²SCAN", "starting_structure": "a calculated one from the Alexandria database"}, "ground_state": {"method": "r²SCAN", "program": "our DFT code", "energy_above_hull_meV_per_atom": 49, "magnetic_order": "none"}, "notes_on_the_results": {"notes": ["The density has maxima away from the nuclei, whose 0.94 electrons per formula unit belong to no atom.", "The basins leave out 6% of the cell, where the density is under 0.001 electrons per bohr³ or belongs to no atom."]}, "run_times": {"this_property": ["Our DFT code, r²SCAN single point with Bader charges (18 atoms, 192 k-points): 38 s on 16 vCPUs (Intel Xeon)."]}}